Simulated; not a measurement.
{"formula": "GdCoOsSi2", "space_group": "I-4m2", "property": "Bader charges", "method": {"name": "r²SCAN, with Bader's analysis of the density", "program": "our DFT code", "known_error": "In our tests on over 100 crystals, our DFT code's and VASP's mean charges of an element differed by 0.01 e in the median, and by about 0.3 e at most, in perchlorates, where our DFT code's match a calculation with all the electrons."}, "notes": ["A Bader charge is not an oxidation state: in a salt it's usually smaller, and in an alloy it also counts how the atoms share the space.", "Our own script averages the atoms' charges, and gives any maximum of the density on a bond between two like atoms of a non-metal or metalloid to those atoms.", "Electrons between the atoms, as in an electride, count as an atom's unless the density has a maximum there.", "The values leave out spin–orbit coupling.", "The remaining notes are on the crystal's structure and ground state.", "r²SCAN can choose the wrong magnetic order in a metal."], "caution": "The crystal's structure or ground state is in some doubt; see the notes after the results.", "structure": {"cell": {"a": 4.025, "c": 9.791}, "sites": [["Gd", "2a", 0, 0, 0], ["Co", "2c", 0, 0.5, 0.25], ["Os", "2d", 0, 0.5, 0.75], ["Si", "4e", 0, 0, 0.3706]], "relaxed_in": "r²SCAN", "starting_structure": "a calculated one from the Open Quantum Materials Database"}, "values": {"mean_charges_e": {"Gd": 1.63, "Co": -0.36, "Os": -2.04, "Si": 0.38}, "mean_basin_volumes_Å3": {"Gd": 16.2, "Co": 13.4, "Os": 22.9, "Si": 13.4}}, "ground_state": {"method": "r²SCAN", "program": "our DFT code", "energy_above_hull_meV_per_atom": 0, "magnetic_order": "antiferromagnetic", "kind_of_order_is_decided_in_this_method": false}, "notes_on_the_results": {"notes": ["The remaining notes are on the crystal's structure and ground state.", "The magnetic order is undecided, since the lowest states are too close to rank with confidence."]}, "run_times": {"this_property": ["Our DFT code, r²SCAN single point with Bader charges (10 atoms, 576 k-points, spin-polarised): 67 s on 16 vCPUs (AMD EPYC)."]}}